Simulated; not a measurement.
{"formula": "NiCu", "space_group": "Cm", "property": "relaxed structure and formation energy", "method": {"name": "r²SCAN", "program": "dft", "known_error": "On magnetic metals in our tests, it missed measured formation enthalpies by 0.08 eV per atom and volumes by 2% on average. Its competing phases and elements may have used one too. Put on one zero, their energies agreed within 0.13 meV per atom in nine of ten, but about one magnetic run in fifty ended in another state."}, "notes": ["A learned potential took the relaxation's first steps, and DFT finished it. No distortion of lower symmetry was looked for, except any that an order of spins or orbitals brings, so the crystal may be unstable against one.", "The hull is built from a list of measured and predicted phases of these elements, in the same method. Most of those were relaxed by a learned potential and then loosely by DFT, which in a few left the potential's cell as it was.", "In our tests the cohesive energies of 22 transition metals missed by 0.4 eV per atom on average, and a compound carries its elements' errors in proportion.", "The states at the Fermi level are averaged over about 0.1 eV.", "A label such as Ni1 counts that element's sites, in the structure's order.", "The formation energy is relative to ferromagnetic fcc Ni and fcc Cu.", "r²SCAN can give a metal moments that are too large, or that the real one lacks, and can choose the wrong order."], "caution": "Some of these results are doubtful; see the notes after them.", "structure": {"cell": {"a": 9.322, "b": 2.478, "c": 5.893, "beta": 105.48}, "sites": [["Ni", "2a", 0, 0, 0], ["Ni", "2a", 0.0546, 0, 0.6107], ["Ni", "2a", 0.3972, 0, 0.2777], ["Cu", "2a", 0.3348, 0, 0.6661], ["Cu", "2a", 0.6703, 0, 0.3323], ["Cu", "2a", 0.7232, 0, 0.9448]], "relaxed_in": "r²SCAN", "before_relaxation": {"source": "a calculated one from the Alexandria database", "space_group": "Cm", "cell": {"a": 9.437, "b": 2.501, "c": 5.981, "beta": 105.47}, "sites": [["Ni", "2a", 0, 0, 0], ["Ni", "2a", 0.0551, 0, 0.6109], ["Ni", "2a", 0.3966, 0, 0.2787], ["Cu", "2a", 0.3353, 0, 0.6662], ["Cu", "2a", 0.6698, 0, 0.3324], ["Cu", "2a", 0.7235, 0, 0.9457]]}}, "values": {"formation_energy_eV_per_atom": 0.065, "energy_above_hull_meV_per_atom": 65, "cohesive_energy_eV_per_atom": 4.21, "band_gap_eV": 0.0, "states_at_fermi_level_per_eV_per_atom": 0.8, "unenhanced_sommerfeld_coefficient_mJ_per_K2_per_mol_of_atoms": 1.88, "density_g_per_cm3": 9.28, "volume_Å3_per_atom": 10.93, "magnetic_order": "antiferromagnetic", "kind_of_order_is_decided_in_this_method": false, "net_moment_μB_per_formula_unit": 0.0, "dimensions_of_bonding": 3, "is_polar": true, "nearest_neighbours_Å": {"Ni–Ni": 2.44, "Cu–Cu": 2.46}, "neighbours": {"Ni1": "5 Ni (2 at 2.44 and 3 at 2.48 Å) and 7 Cu at 2.48 to 2.52 Å [anticuboctahedron]", "Ni2": "5 Ni (2 at 2.45 and 3 at 2.48 Å) and 7 Cu at 2.49 to 2.54 Å [anticuboctahedron]", "Ni3": "6 Ni (2 at 2.44, 2 at 2.45 and 2 at 2.48 Å) and 6 Cu (1 at 2.48, 3 at 2.51 and 2 at 2.54 Å) [anticuboctahedron]", "Cu1": "6 Cu (4 at 2.48 and 2 at 2.50 Å) and 6 Ni at 2.48 to 2.54 Å [anticuboctahedron]", "Cu2": "5 Cu (1 at 2.46 and 4 at 2.48 Å) and 7 Ni at 2.48 to 2.54 Å [anticuboctahedron]", "Cu3": "5 Cu (1 at 2.46, 2 at 2.48 and 2 at 2.50 Å) and 7 Ni (2 at 2.50, 3 at 2.51 and 2 at 2.52 Å) [anticuboctahedron]"}, "lowest_mixture_of_other_formulas": [{"formula": "Cu", "share_of_atoms": 0.5}, {"formula": "Ni", "share_of_atoms": 0.5}], "energy_above_that_mixture_meV_per_atom": 65}, "notes_on_the_results": {"notes": ["Another structure of this formula, one from the Materials Project in space group R-3m, lies 26 meV per atom below the crystal. That structure has a formation energy of 0.039 eV per atom and 10.9 Å³ per atom, and is listed with 2 atoms in its primitive cell. On its own mesh of k-points, that structure's gap is zero in r²SCAN.", "The magnetic order is undecided, since the lowest states are too close to rank with confidence."]}, "run_times": {"relaxation_and_ground_state": ["The learned potential PET-OMat, first guess at the structure, which DFT may not use (6 atoms): 7 s on 4 vCPUs (Intel Xeon).", "r²SCAN single point, 4 runs (6 atoms): from 16 s (144 k-points, spin-polarised) to 44 s (768 k-points, spin-polarised, light settings) on 4 vCPUs (AMD EPYC), summing to 2.1 min.", "r²SCAN single point, 9 runs (spin-polarised): from 15 s (6 atoms, 800 k-points, light settings) to 63 s (12 atoms, 400 k-points, light settings) on 16 vCPUs (AMD EPYC), summing to 5.9 min.", "r²SCAN relaxation (6 atoms, 648 k-points, spin-polarised, 5 steps): 30 s on 16 vCPUs (AMD EPYC).", "r²SCAN single point, 3 runs (6 atoms, 768 k-points, spin-polarised, light settings): 3.5 to 5.9 min each on 4 vCPUs (AMD EPYC), summing to 13 min.", "r²SCAN single point, 13 runs (12 atoms, spin-polarised, light settings): from 53 s to 4.1 min (both of those: 392 k-points) on 16 vCPUs (AMD EPYC), summing to 30 min.", "r²SCAN single point (12 atoms, 432 k-points, spin-polarised, light settings): 4.9 min on 32 vCPUs (AMD EPYC).", "r²SCAN single point with band energies, 2 runs (12 atoms, 768 k-points, bands at 226 k-points, spin-polarised): 75 to 78 s each on 16 vCPUs (AMD EPYC).", "Together these used 14 vCPU-hours."]}}